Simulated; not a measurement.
{"formula": "CrFe2GaN", "space_group": "C2/m", "property": "Bader charges", "method": {"name": "r²SCAN, with Bader's analysis of the density", "program": "our DFT code", "known_error": "In our tests on over 100 crystals, our DFT code's and VASP's mean charges of an element differed by 0.01 e in the median, and by about 0.3 e at most, in perchlorates, where our DFT code's match a calculation with all the electrons."}, "notes": ["A Bader charge is not an oxidation state: in a salt it's usually smaller, and in an alloy it also counts how the atoms share the space.", "Our own script averages the atoms' charges, and gives any maximum of the density on a bond between two like atoms of a non-metal or metalloid to those atoms.", "Electrons between the atoms, as in an electride, count as an atom's unless the density has a maximum there.", "The remaining notes are on the crystal's structure and ground state.", "r²SCAN can give a metal moments that are too large, or that the real one lacks, and can choose the wrong order."], "values": {"mean_charges_e": {"Cr": 0.86, "Fe": 0.53, "Ga": -0.34, "N": -1.58}, "mean_basin_volumes_Å3": {"Cr": 10.6, "Fe": 11.2, "Ga": 16.2, "N": 8.9}}, "structure": {"cell": {"a": 5.575, "b": 5.281, "c": 3.946, "beta": 91.73}, "sites": [["Cr", "2a", 0, 0, 0], ["Fe", "4f", 0.25, 0.25, 0.5], ["Ga", "2b", 0, 0.5, 0], ["N", "2c", 0, 0, 0.5]], "relaxed_in": "r²SCAN", "starting_structure": "a calculated one from the Alexandria database"}, "ground_state": {"method": "r²SCAN", "program": "our DFT code", "energy_above_hull_meV_per_atom": 257, "magnetic_order": "antiferromagnetic"}, "notes_on_the_results": {"notes": ["The remaining notes are on the crystal's structure and ground state.", "The crystal's relaxation began in space group P4/mmm with 5 atoms in the primitive cell, and didn't keep that symmetry."]}, "run_times": {"this_property": ["Our DFT code, r²SCAN single point with Bader charges (10 atoms, 10×10×10 k-mesh, spin-polarised): 2.2 min on 16 vCPUs (Intel Xeon)."]}}